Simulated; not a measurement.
{"formula": "CoPtSe4", "space_group": "P2/m", "property": "one free layer's structure and bands, and the energy to peel it off the crystal", "method": {"name": "r²SCAN+rVV10", "program": "dft", "known_error": "In our tests its exfoliation energies lay within the wide scatter of measurements for three crystals and 35% under the one measurement for a fourth, and of gapless layers only graphene has been compared, whose work function it put 0.3 eV too low."}, "notes": ["Energies are for each Å² that the layer has in the crystal.", "The layer's values leave out spin–orbit coupling.", "The shortest contact between the crystal's layers is Se–Se.", "The layer was relaxed with about 14 Å of vacuum between its images, keeping its symmetry, and wasn't tested for distortions or unstable vibrations. Its cell is converged to about 0.3% by its stress, with any steps made between relaxations in fixed cells.", "The space group and the ground state are the bulk crystal's, as are the sizes of the errors in the later notes, though their warnings about the method hold for the layer too."], "values": {"exfoliation_energy_meV_per_Å2": 40.5, "exfoliation_energy_meV_per_atom": 154, "layer_band_gap_eV": 0.0, "layer_states_at_fermi_level_per_eV_per_atom": 0.56, "layer_work_function_eV": 5.76, "layer_magnetic_order": "none", "layer_thickness_between_outermost_nuclei_Å": 2.76, "layer_strain_when_freed_percent": {"least": -4.0, "greatest": -3.4}, "layer_spacing_in_the_crystal_Å": 5.01, "shortest_contact_between_layers_Å": 3.17}, "structure": {"free_layer": {"layer_group_in_its_standard_setting": "p2/m11", "cell": {"a": 3.477, "b": 6.086, "gamma": 90.0}, "columns": ["element", "x", "y", "height_Å"], "atoms": [["Co", 0.0, 0.0, 0.0], ["Pt", 0.5, 0.5, 0.0], ["Se", 0.0, 0.3147, -1.382], ["Se", 0.5, 0.8468, -1.344], ["Se", 0.5, 0.1532, 1.344], ["Se", 0.0, 0.6853, 1.382]], "relaxed_in": "r²SCAN+rVV10"}, "bulk_crystal": {"cell": {"a": 5.008, "b": 3.62, "c": 6.301, "beta": 90.6}, "sites": [["Co", "1a", 0, 0, 0], ["Pt", "1f", 0, 0.5, 0.5], ["Se", "2m", 0.2541, 0, 0.3196], ["Se", "2n", 0.2439, 0.5, 0.85]], "relaxed_in": "r²SCAN+rVV10", "starting_structure": "a calculated one from the Alexandria database"}}, "ground_state": {"method": "r²SCAN+rVV10", "program": "dft", "energy_above_hull_meV_per_atom": 23, "magnetic_order": "none"}, "run_times": {"this_property": ["r²SCAN+rVV10 single point, 10 runs (6 atoms): from 15 s to 35 s (both of those: 1,755 k-points) on 16 vCPUs, summing to 3.5 min.", "r²SCAN+rVV10 single point, 2 runs (6 atoms, cell with vacuum): 25 s (135 k-points) and 26 s (144 k-points) on 4 vCPUs (AMD EPYC).", "r²SCAN+rVV10 relaxation in a fixed cell, 9 runs (6 atoms, 135 k-points, cell with vacuum): from 10 s (4 steps) to 30 s (spin-polarised, 6 steps) on 16 vCPUs (AMD EPYC), summing to 3.0 min.", "r²SCAN+rVV10 single point with band energies (6 atoms, 144 k-points, bands at 187 k-points, cell with vacuum): 12 s on 16 vCPUs (AMD EPYC).", "Together these used 1.8 vCPU-hours."]}}